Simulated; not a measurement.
{"formula": "W2IrPt", "space_group": "Pmmm", "property": "relaxed structure and formation energy", "method": {"name": "r²SCAN", "program": "our DFT code", "known_error": "On alloys and other crystals with few anions or none in our tests, it missed measured formation enthalpies by 0.05 eV per atom and volumes by 1.5% on average. Its competing phases and elements may have used any of our builds. Put on one zero, their energies agreed within 0.13 meV per atom in nine of ten, but about one magnetic run in fifty ended in another state."}, "notes": ["A learned potential took the relaxation's first steps, and DFT finished it. No distortion of lower symmetry was looked for, except any that an order of spins or orbitals brings, so the crystal may be unstable against one.", "The values with spin–orbit coupling rest on a further run, with no atom moved. All the others leave it out. In our tests on six compounds, our DFT code and VASP differed by 0.01 eV per atom on average in the coupling's effect on the formation energy.", "The hull is built from a list of measured and predicted phases of these elements, in the same method. Most of those were relaxed by a learned potential and then loosely by DFT, which in a few left the potential's cell as it was.", "In our tests the cohesive energies of 22 transition metals missed by 0.4 eV per atom on average, and a compound carries its elements' errors in proportion.", "The states at the Fermi level are averaged over about 0.1 eV.", "The formation energy is relative to bcc W, fcc Ir and fcc Pt.", "Our list of phases has no other structure of this formula, so none was compared."], "structure": {"cell": {"a": 2.737, "b": 4.024, "c": 5.477}, "sites": [["W", "2q", 0, 0, 0.2414], ["Ir", "1f", 0.5, 0.5, 0], ["Pt", "1h", 0.5, 0.5, 0.5]], "relaxed_in": "r²SCAN", "before_relaxation": {"source": "a calculated one from the Alexandria database", "space_group": "Pmmm", "cell": {"a": 2.755, "b": 4.048, "c": 5.516}, "sites": [["W", "2q", 0, 0, 0.2419], ["Ir", "1f", 0.5, 0.5, 0], ["Pt", "1h", 0.5, 0.5, 0.5]]}}, "values": {"formation_energy_eV_per_atom": -0.244, "energy_above_hull_meV_per_atom": 37, "cohesive_energy_eV_per_atom": 7.43, "band_gap_eV": 0.0, "states_at_fermi_level_per_eV_per_atom": 0.56, "unenhanced_sommerfeld_coefficient_mJ_per_K2_per_mol_of_atoms": 1.32, "density_g_per_cm3": 20.79, "volume_Å3_per_atom": 15.08, "magnetic_order": "none", "formation_energy_with_spin_orbit_eV_per_atom": -0.233, "band_gap_with_spin_orbit_eV": 0.0, "states_at_fermi_level_with_spin_orbit_per_eV_per_atom": 0.55, "dimensions_of_bonding": 3, "is_polar": false, "nearest_neighbours_Å": {"W–W": 2.64, "Ir–Ir": 2.74, "Pt–Pt": 2.74}, "neighbours": {"W": "4 W (1 at 2.64, 2 at 2.74 and 1 at 2.83 Å), 4 Ir at 2.77 Å and 4 Pt at 2.82 Å [cuboctahedron]", "Ir": "2 Ir at 2.74 Å, 2 Pt at 2.74 Å and 8 W at 2.77 Å [cuboctahedron]", "Pt": "2 Pt at 2.74 Å, 2 Ir at 2.74 Å and 8 W at 2.82 Å [cuboctahedron]"}, "lowest_mixture_of_other_formulas": [{"formula": "WIr", "space_group": "Pmma", "share_of_atoms": 0.5, "formation_energy_eV_per_atom": -0.301, "structure_is_from": "the Materials Project"}, {"formula": "WPt2", "space_group": "Immm", "share_of_atoms": 0.375, "formation_energy_eV_per_atom": -0.348, "structure_is_from": "the Materials Project"}, {"formula": "W", "share_of_atoms": 0.125}], "energy_above_that_mixture_meV_per_atom": 37}, "notes_on_the_results": {"notes": ["No lower state came from starting with parallel spins."]}, "run_times": {"relaxation_and_ground_state": ["The learned potential PET-MAD, first guess at the structure, which DFT may not use (4 atoms): 13 s on 4 vCPUs (Intel Xeon).", "Our DFT code, r²SCAN single point, 4 runs (4 atoms): from 6 s (144 k-points, spin-polarised) to 18 s (540 k-points, spin-polarised, light settings) on 4 vCPUs (Intel Xeon), summing to 47 s.", "Our DFT code, r²SCAN relaxation (4 atoms, 600 k-points, 7 steps): 23 s on 4 vCPUs (Intel Xeon).", "Our DFT code, r²SCAN relaxation (4 atoms, 3,456 k-points, 7 steps): 10 s on 16 vCPUs (AMD EPYC).", "Our DFT code, r²SCAN single point with band energies (4 atoms, 700 k-points, bands at 570 k-points): 22 s on 4 vCPUs (Intel Xeon).", "Our DFT code, r²SCAN single point with density of states (4 atoms, 2,592 k-points): 34 s on 4 vCPUs (Intel Xeon).", "Our DFT code, r²SCAN+SOC single point with density of states (4 atoms, 2,592 k-points): 14 s on 16 vCPUs (AMD EPYC).", "Together these used 16 vCPU-minutes."]}}